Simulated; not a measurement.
{"formula": "Ag2SiF6", "space_group": "C2/m", "property": "elastic stiffness", "method": {"name": "r²SCAN, from the stresses under strains of about 1% with the atoms relaxed, at 0 K", "program": "dft", "known_error": "In our tests of r²SCAN on semiconductors and insulators without moments, the bulk modulus was typically 6% from the measured one (167 crystals), and the shear modulus 4%, mostly too high (57)."}, "notes": ["The constants are the independent ones, in Voigt's notation, with x along a and y in the plane of a and b.", "The first three moduli are a polycrystal's, as Hill's means of Reuss's and Voigt's bounds, and they give the sound speeds and the Debye temperature. The hydrostatic bulk modulus is a single crystal's, in the limit of zero pressure. The minimum conductivity is Cahill's estimate of what vibrations alone would carry in the same solid fully disordered, at high temperature, and isn't the crystal's.", "An elastically stable crystal can still have unstable vibrations.", "The remaining notes are on the crystal's structure and ground state.", "r²SCAN puts Cu's and Ag's filled d levels too high, so such a compound's gap is typically 1 to 2 eV too narrow, and can close."], "caution": "Some of these results are doubtful; see the notes after them.", "values": {"bulk_modulus_GPa": 25.8, "shear_modulus_GPa": 5.8, "young_modulus_GPa": 16.2, "poisson_ratio": 0.4, "elastically_stable": true, "elastic_constants_GPa": {"C11": 33.8, "C12": 19.4, "C13": 18.3, "C22": 42.6, "C23": 24.2, "C33": 47.3, "C44": 5.3, "C55": 4.3, "C66": 3.5, "C15": -2.6, "C25": -5.4, "C35": -1.1, "C46": -1.3}, "density_g_per_cm3": 5.09, "hydrostatic_bulk_modulus_GPa": 24.1, "bulk_modulus_bounds_GPa": [24.1, 27.5], "shear_modulus_bounds_GPa": [4.9, 6.7], "universal_anisotropy_index": 2.0, "bulk_over_shear_modulus": 4.43, "young_moduli_along_x_y_z_GPa": [23.3, 22.5, 30.3], "linear_compressibilities_along_x_y_z_per_TPa": [20.1, 14.7, 6.63], "longitudinal_sound_speed_km_per_s": 2.57, "transverse_sound_speed_km_per_s": 1.07, "mean_sound_speed_km_per_s": 1.21, "debye_temperature_K": 153, "minimum_lattice_thermal_conductivity_W_per_m_K": 0.47}, "structure": {"cell": {"a": 9.437, "b": 5.348, "c": 5.894, "beta": 128.36}, "sites": [["Ag", "4i", 0.222, 0, 0.7162], ["Si", "2a", 0, 0, 0], ["F", "4i", 0.219, 0, 0.3042], ["F", "8j", 0.048, 0.2238, 0.8531]], "relaxed_in": "r²SCAN", "starting_structure": "a calculated one from the Alexandria database"}, "ground_state": {"method": "r²SCAN", "program": "dft", "energy_above_hull_meV_per_atom": 0, "magnetic_order": "none"}, "notes_on_the_results": {"notes": ["The crystal is so anisotropic that its polycrystal's shear modulus, and what follows from that, is only a rough guide.", "The remaining notes are on the crystal's structure and ground state.", "The crystal's relaxation began in space group P2_1/c with 18 atoms in the primitive cell, and ended within 0.03 Å of the higher symmetry of space group C2/m."]}, "run_times": {"this_property": ["r²SCAN relaxation in a fixed cell for the elastic constants, 9 runs (9 atoms, 144 k-points): from 6 s (1 step) to 13 s (6 steps) on 16 vCPUs (AMD EPYC), summing to 91 s."]}}